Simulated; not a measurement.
{"formula": "Mg3RuPd2Ga3", "space_group": "P-62m", "property": "Bader charges", "method": {"name": "r²SCAN, with Bader's analysis of the density", "program": "our DFT code", "known_error": "In our tests on over 100 crystals, our DFT code's and VASP's mean charges of an element differed by 0.01 e in the median, and by about 0.3 e at most, in perchlorates, where our DFT code's match a calculation with all the electrons."}, "notes": ["A Bader charge is not an oxidation state: in a salt it's usually smaller, and in an alloy it also counts how the atoms share the space.", "Our own script averages the atoms' charges, and gives any maximum of the density on a bond between two like atoms of a non-metal or metalloid to those atoms.", "Electrons between the atoms, as in an electride, count as an atom's unless the density has a maximum there."], "structure": {"cell": {"a": 7.27, "c": 3.163}, "sites": [["Mg", "3f", 0.3878, 0, 0], ["Ru", "1a", 0, 0, 0], ["Pd", "2d", "1/3", "2/3", 0.5], ["Ga", "3g", 0.7251, 0, 0.5]], "relaxed_in": "r²SCAN", "starting_structure": "a calculated one from the Alexandria database"}, "values": {"mean_charges_e": {"Mg": 1.59, "Ru": -1.28, "Pd": -1.57, "Ga": -0.12}, "mean_basin_volumes_Å3": {"Mg": 5.8, "Ru": 22.1, "Pd": 25.8, "Ga": 17.8}}, "ground_state": {"method": "r²SCAN", "program": "our DFT code", "energy_above_hull_meV_per_atom": 60, "magnetic_order": "none"}, "run_times": {"this_property": ["Our DFT code, r²SCAN single point with Bader charges (9 atoms, 784 k-points): 34 s on 4 vCPUs (AMD EPYC)."]}}